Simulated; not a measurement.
{"formula": "Ti3Ir2Si3", "space_group": "Cmcm", "property": "relaxed structure and formation energy", "method": {"name": "r²SCAN", "program": "dft", "known_error": "On alloys and other crystals with few anions or none in our tests, it missed measured formation enthalpies by 0.05 eV per atom and volumes by 1.5% on average. Its competing phases and elements may have used any of our builds. Put on one zero, their energies agreed within 0.13 meV per atom in nine of ten, but about one magnetic run in fifty ended in another state."}, "notes": ["The values with spin–orbit coupling rest on a further run, with no atom moved. All the others leave it out.", "The hull is built from a list of measured and predicted phases of these elements, in the same method. Most of those were relaxed by a learned potential and then loosely by DFT, which in a few left the potential's cell as it was.", "In our tests the cohesive energies of 22 transition metals missed by 0.4 eV per atom on average, and a compound carries its elements' errors in proportion.", "The states at the Fermi level are averaged over about 0.1 eV.", "A label such as Ti1 counts that element's sites, in the structure's order.", "The formation energy is relative to ω-Ti (lower in r²SCAN than its usual form), fcc Ir and diamond Si.", "Our list of phases has no other structure of this formula, so none was compared."], "values": {"formation_energy_eV_per_atom": -0.92, "energy_above_hull_meV_per_atom": 82, "cohesive_energy_eV_per_atom": 6.21, "band_gap_eV": 0.0, "states_at_fermi_level_per_eV_per_atom": 0.6, "unenhanced_sommerfeld_coefficient_mJ_per_K2_per_mol_of_atoms": 1.42, "density_g_per_cm3": 8.58, "volume_Å3_per_atom": 14.82, "magnetic_order": "none", "formation_energy_with_spin_orbit_eV_per_atom": -0.914, "band_gap_with_spin_orbit_eV": 0.0, "states_at_fermi_level_with_spin_orbit_per_eV_per_atom": 0.6, "dimensions_of_bonding": 3, "is_polar": false, "nearest_neighbours_Å": {"Si–Si": 2.31, "Ir–Si": 2.34, "Ti–Si": 2.58}, "neighbours": {"Ti1": "5 Si (2 at 2.58, 2 at 2.84 and 1 at 2.92 Å), 4 Ir at 2.88 Å and 6 Ti (2 at 3.31 and 4 at 3.32 Å)", "Ti2": "6 Si (2 at 2.64, 2 at 2.69 and 2 at 2.78 Å), 4 Ir (2 at 2.85, 1 at 2.95 and 1 at 2.97 Å) and 5 Ti (1 at 3.17, 1 at 3.31 and 3 at 3.32 Å)", "Ir": "4 Si (2 at 2.34, 1 at 2.40 and 1 at 2.42 Å), 6 Ti at 2.85 to 2.97 Å and 2 Ir at 2.92 Å", "Si1": "2 Ir at 2.42 Å and 7 Ti (4 at 2.64, 2 at 2.84 and 1 at 2.92 Å)", "Si2": "1 Si at 2.31 Å, 3 Ir (2 at 2.34 and 1 at 2.40 Å) and 5 Ti (1 at 2.58, 2 at 2.69 and 2 at 2.78 Å)"}, "lowest_mixture_of_other_formulas": [{"formula": "Ti2IrSi2", "space_group": "P4/mbm", "share_of_atoms": 0.625, "formation_energy_eV_per_atom": -0.962, "structure_is_from": "Alexandria"}, {"formula": "TiIrSi", "space_group": "Pnma", "share_of_atoms": 0.375, "formation_energy_eV_per_atom": -1.068, "structure_is_from": "the Materials Project"}], "energy_above_that_mixture_meV_per_atom": 82}, "structure": {"cell": {"a": 3.815, "b": 10.032, "c": 12.389}, "sites": [["Ti", "4c", 0, 0.1477, 0.25], ["Ti", "8f", 0, 0.4329, 0.116], ["Ir", "8f", 0, 0.2751, 0.587], ["Si", "4c", 0, 0.8569, 0.25], ["Si", "8f", 0, 0.1003, 0.0454]], "relaxed_in": "r²SCAN", "before_relaxation": {"source": "a guess, made by putting other elements into a known structure and scaling its cell", "space_group": "Cmcm", "cell": {"a": 3.76, "b": 9.713, "c": 12.501}, "sites": [["Ti", "4c", 0, 0.1351, 0.25], ["Ti", "8f", 0, 0.4249, 0.1174], ["Ir", "8f", 0, 0.2821, 0.5826], ["Si", "4c", 0, 0.8352, 0.25], ["Si", "8f", 0, 0.1111, 0.0409]]}}, "notes_on_the_results": {"notes": ["DFT reaches this structure both by itself and after a learned potential has taken the relaxation's first steps. No distortion of lower symmetry was looked for, except any that an order of spins or orbitals brings, so the crystal may be unstable against one.", "No lower state came from starting with parallel or opposed spins."]}, "run_times": {"relaxation_and_ground_state": ["The learned potential PET-MAD, first guess at the structure, which DFT may not use (16 atoms): 11 s on 4 vCPUs (AMD EPYC).", "r²SCAN single point, 3 runs (16 atoms): from 17 s (180 k-points, light settings) to 1.8 min (40 k-points, spin-polarised) on 4 vCPUs (Intel Xeon), summing to 2.8 min.", "r²SCAN single point, 9 runs: from 7 s (16 atoms, 180 k-points, spin-polarised, light settings) to 49 s (32 atoms, 90 k-points, spin-polarised, light settings) on 16 vCPUs, summing to 4.0 min.", "r²SCAN relaxation, 2 runs (16 atoms): 12 s (80 k-points, 6 steps) and 23 s (160 k-points, 7 steps) on 16 vCPUs (Intel Xeon).", "r²SCAN single point with band energies (16 atoms, 192 k-points, bands at 198 k-points): 24 s on 16 vCPUs (Intel Xeon).", "r²SCAN single point with density of states (16 atoms, 96 k-points, 768-point k-mesh for the density of states): 14 s on 16 vCPUs (Intel Xeon).", "r²SCAN+SOC single point with density of states (16 atoms, 96 k-points, 768-point k-mesh for the density of states): 54 s on 16 vCPUs (Intel Xeon).", "Together these used 1.8 vCPU-hours."]}}